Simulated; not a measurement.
{"formula": "Hf5Co6Zn", "space_group": "Immm", "property": "plasma frequency and Fermi velocity", "method": {"name": "r²SCAN", "program": "The DFT code and BoltzTraP2 26.3.1", "known_error": "In our tests on 28 metals, its plasma frequencies missed the measured ones by 13% in the median and were mostly too high, most of all in the magnets Fe and FeSn, at 1.7 and 2.6 times the measured."}, "notes": ["BoltzTraP2 interpolated the bands from 1331 irreducible k-points. The sums over the Fermi surface are at 300 K, without spin–orbit coupling. The plasma frequency is Drude's, unscreened. All electrons are taken to have one mean free path λ, which isn't calculated. Correlations that make electrons heavier are left out.", "These are the figures of the magnetic order that is given, and can change much with that order.", "The remaining notes are on the crystal's structure and ground state.", "r²SCAN puts the magnetic metals Cr, Fe and Co too low in energy beside many of their compounds, so one that has been made can seem unstable, most of all where that element is among its competing phases.", "r²SCAN can give a metal moments that are too large, or that the real one lacks, and can choose the wrong order."], "values": {"plasma_frequency_eV": 3.16, "rms_fermi_velocity_1e5_m_per_s": 4.3, "resistivity_times_mean_free_path_1e-16_ohm_m2": 22.4, "lowest_plasma_frequency_eV": 2.8, "highest_plasma_frequency_eV": 3.36, "resistivity_times_mean_free_path_along_best_axis_1e-16_ohm_m2": 19.6, "resistivity_times_mean_free_path_along_worst_axis_1e-16_ohm_m2": 28.0, "spin_polarisation_of_current_percent": 75}, "structure": {"cell": {"a": 4.393, "b": 6.254, "c": 13.207}, "sites": [["Hf", "2a", 0, 0, 0], ["Hf", "4i", 0, 0, 0.3439], ["Hf", "4j", 0.5, 0, 0.1696], ["Co", "4h", 0, 0.2618, 0.5], ["Co", "8l", 0, 0.2454, 0.1692], ["Zn", "2d", 0.5, 0, 0.5]], "relaxed_in": "r²SCAN", "starting_structure": "a calculated one from the Alexandria database"}, "ground_state": {"method": "r²SCAN", "program": "dft", "energy_above_hull_meV_per_atom": 10, "magnetic_order": "ferromagnetic"}, "notes_on_the_results": {"notes": ["The plasma frequency is 3.36 eV along b, 3.28 along a and 2.80 along c, with a root mean square of 3.16.", "The resistivity times λ is 19.6 × 10⁻¹⁶ Ω m² along b, 21.1 along a and 28.0 along c, with a harmonic mean of 22.4.", "The mean plasma frequency is 2.95 eV for the majority spin and 1.12 eV for the minority spin, which add in squares. In these sums the two spins have 0.27 and 0.05 states per eV and atom, with root-mean-square velocities of 4.35 and 4.00 × 10⁵ m/s. With one relaxation time, the current's spin polarisation is 75%, in favour of the majority spin."]}, "run_times": {"this_property": ["r²SCAN single point with band energies, 9 runs (12 atoms, 480 k-points, spin-polarised): from 44 s (bands at 77 k-points) to 2.6 min (bands at 444 k-points) on 16 vCPUs (Intel Xeon), summing to 15 min.", "BoltzTraP2, band interpolation and Boltzmann transport, 4 runs (12 atoms): from 4 s (12 bands, 77 irreducible k-points) to 11 s (13 bands, 1,331 irreducible k-points) on 4 vCPUs (AMD EPYC), summing to 27 s.", "Together these used 4.1 vCPU-hours."]}}